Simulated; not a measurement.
{"formula": "Mg2Cu3Si", "space_group": "P6_3/mmc", "property": "Seebeck coefficient against doping and temperature", "of": {"carriers": "holes"}, "method": {"name": "Boltzmann equation at a constant relaxation time, on HSE06's bands with spin–orbit coupling, as our own script fitted them to its levels and r²SCAN's", "program": "The DFT code and BoltzTraP2 26.3.1", "known_error": "In our tests on five undoped semimetals at 300 K, it had the wrong sign in two, and missed the measured coefficients by 8 to 79 μV/K, while it gave another, Fe₂VAl, a false gap of about 1 eV. In later tests with the DFT code on ScAs and WSi₂, whose bands overlap by over 1 eV, it had the right signs, and missed their small coefficients by up to 7 μV/K. Our only test on a doped crystal whose bands overlap by over 0.1 eV in r²SCAN was Cu₃SbSe₄, which is really a semiconductor, and there it missed measured coefficients by up to 370 μV/K."}, "notes": ["Each mass is that of one parabolic band with as many holes and the same conductivity or Seebeck coefficient. Those are of the holes alone, and count the undoped crystal's own among them.", "The values without an axis are for grains of all orientations side by side.", "While one sign of carrier conducts, the coefficient depends on how the relaxation time changes with energy, and not on its length. The second set of values has scattering in proportion to the density of states, which in doped crystals missed measurements by more, nearly always falling short, and sometimes had the wrong sign. Among undoped semimetals it had the measured sign in CoSi, NbP, NbAs, TaAs and ScAs, but on r²SCAN's bands not in Fe₂VAl.", "Doping only moves the Fermi level in the static crystal's bands, which is crude at 10²¹ per cm³. Phonon drag and polarons are left out, and whether the crystal can be so doped or so heated isn't calculated."], "caution": "Some of these results are doubtful; see the notes after them.", "structure": {"cell": {"a": 4.977, "c": 7.821}, "sites": [["Mg", "4f", "1/3", "2/3", 0.0607], ["Cu", "6h", 0.8316, 0.6632, 0.25], ["Si", "2a", 0, 0, 0]], "relaxed_in": "r²SCAN", "starting_structure": "a calculated one from the Materials Project"}, "values": {"seebeck_coefficient_microvolt_per_K": null}, "ground_state": {"method": "r²SCAN", "program": "dft", "energy_above_hull_meV_per_atom": 0, "magnetic_order": "none"}, "notes_on_the_results": {"notes": ["The fit to HSE06's levels misses by more than our check allows. The interpolation misses further points by about 19 meV and puts a band edge 90 meV beyond every calculated level, which is more than our check allows. So the figures are only a guide, and aren't counted as this crystal's values.", "The bands are r²SCAN's, corrected by a fit to HSE06's own levels at 62 k-points. Near the edges the fit misses a point that is left out of it by about 36 meV, on average.", "The bands have an overlap of 2.17 eV, against an overlap of 2.04 eV in r²SCAN with spin–orbit coupling. A narrow gap or an overlap can change much with the method, and these results with it.", "Within 0.3 eV of their top, the valence bands have maxima at K (2 valleys). Valleys with a barrier of under 15 meV between them count as one.", "BoltzTraP2 interpolated the bands from 686 k-points that symmetry leaves distinct, and misses further points in and around the overlap by about 19 meV.", "If the real crystal has a gap, even HSE06 may leave it too narrow or closed, since the structure was relaxed without one, which can move the bonds that set it.", "The undoped crystal's own electrons and holes change the coefficient by 10 μV/K or more up to 10²¹ per cm³ at 300 K, up to 10²¹ at 600 K and up to 10²¹ at 900 K, and the second set's often at heavier doping and lower temperature too. Those values hang on the overlap, and on giving electrons and holes the same relaxation time.", "The undoped values hang on the overlap, and the coefficient above all on the assumption that electrons and holes have the same relaxation time.", "The highest power factor is sought among the dopings of 10¹⁷ to 10²¹ per cm³ that give the coefficient the carriers' own sign, and leave the Fermi level within 0.5 eV of the overlap. At 300, 600 and 900 K it is still rising at one of those limits. At 300, 600 and 900 K its coefficient is under 100 μV/K in size, so the carriers' own conduction of heat would leave a poor thermoelectric."]}, "run_times": {"this_property": ["r²SCAN+SOC single point with band energies, 12 runs (12 atoms, 486 k-points): from 15 s (bands at 8 k-points) to 43 s (bands at 83 k-points) on 16 vCPUs, summing to 6.8 min.", "Gaussian-process model of a hybrid's correction to the bands, 5 runs: 2 s each on 4 vCPUs (AMD EPYC), summing to 10 s.", "HSE06+SOC single point with band energies, 9 runs (12 atoms, 48 k-points, bands at 6 k-points, light settings): 3.0 to 4.1 min each on 32 vCPUs (AMD EPYC), summing to 31 min.", "BoltzTraP2, band interpolation and Boltzmann transport (12 atoms, 16 bands, 686 irreducible k-points): 29 s on 4 vCPUs (AMD EPYC).", "BoltzTraP2, band interpolation and search for valleys (12 atoms, 16 bands, 686 irreducible k-points): 20 s on 4 vCPUs (AMD EPYC).", "Together these used 18 vCPU-hours."]}}